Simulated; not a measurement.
{"formula": "SrZn2P2", "space_group": "P-3m1", "property": "Seebeck coefficient against doping and temperature", "of": {"carriers": "electrons"}, "method": {"name": "Boltzmann equation at a constant relaxation time, on r²SCAN's bands with spin–orbit coupling", "program": "The DFT code and BoltzTraP2 26.3.1"}, "notes": ["BoltzTraP2 interpolated the bands from 615 k-points that symmetry leaves distinct, and misses further points near the edges by about 1 meV.", "Each mass is that of one parabolic band with as many electrons and the same conductivity or Seebeck coefficient. Those are of the electrons alone, and count the undoped crystal's own among them.", "The values without an axis are for grains of all orientations side by side.", "While one sign of carrier conducts, the coefficient depends on how the relaxation time changes with energy, and not on its length. The second set of values has scattering in proportion to the density of states, which in doped crystals missed measurements by more, nearly always falling short, and sometimes had the wrong sign.", "Doping only moves the Fermi level in the static crystal's bands, which is crude at 10²¹ per cm³. Phonon drag and polarons are left out, and whether the crystal can be so doped or so heated isn't calculated."], "caution": "Some of these results are doubtful; see the notes after them.", "values": {"net_doping_per_cm3": [1e+18, 1e+19, 1e+20, 1e+21], "seebeck_coefficient_microvolt_per_K": {"300 K": [-524, -328, -150, -47], "600 K": [-626, -429, -239, -87], "900 K": [-662, -486, -291, -119]}, "seebeck_coefficient_with_scattering_by_density_of_states_microvolt_per_K": {"300 K": [-467, -273, -103, -23], "600 K": [-561, -364, -177, -53], "900 K": [-578, -421, -230, -81]}, "seebeck_coefficient_by_axis_microvolt_per_K": {"a": {"300 K": [-525, -329, -152, -48], "600 K": [-628, -431, -241, -89], "900 K": [-668, -488, -294, -121]}, "c": {"300 K": [-514, -317, -137, -20], "600 K": [-597, -399, -207, -45], "900 K": [-562, -444, -249, -73]}}, "conductivity_over_relaxation_time_1e18_per_ohm_m_s": {"300 K": [0.082, 0.82, 8.1, 74], "600 K": [0.079, 0.79, 7.8, 71], "900 K": [0.077, 0.75, 7.4, 68]}, "conductivity_over_relaxation_time_by_axis_1e18_per_ohm_m_s": {"a": {"300 K": [0.11, 1.1, 11, 110], "600 K": [0.11, 1.1, 11, 100], "900 K": [0.11, 1.1, 11, 98]}, "c": {"300 K": [0.019, 0.19, 1.8, 10], "600 K": [0.016, 0.16, 1.5, 8.9], "900 K": [0.014, 0.13, 1.2, 7.9]}}, "undoped_seebeck_coefficient_microvolt_per_K": {"600 K": -165, "900 K": -138}, "undoped_seebeck_coefficient_with_scattering_by_density_of_states_microvolt_per_K": {"600 K": 279, "900 K": 152}, "undoped_seebeck_coefficient_by_axis_microvolt_per_K": {"a": {"600 K": -259, "900 K": -223}, "c": {"600 K": 459, "900 K": 419}}, "undoped_conductivity_over_relaxation_time_1e18_per_ohm_m_s": {"600 K": 0.00027, "900 K": 0.017}, "undoped_conductivity_over_relaxation_time_by_axis_1e18_per_ohm_m_s": {"a": {"600 K": 0.00035, "900 K": 0.022}, "c": {"600 K": 0.0001, "900 K": 0.0069}}, "undoped_carriers_of_each_sign_per_cm3": {"600 K": 1900000000000000.0, "900 K": 1.3e+17}, "fermi_level_above_the_conduction_band_bottom_eV": {"300 K": [-0.09, -0.03, 0.05, 0.24], "600 K": [-0.24, -0.12, 0.01, 0.23], "900 K": [-0.41, -0.24, -0.05, 0.21]}, "conductivity_mass_in_electron_masses": {"300 K": [0.34, 0.34, 0.35, 0.38], "600 K": [0.36, 0.36, 0.36, 0.4], "900 K": [0.38, 0.38, 0.38, 0.41]}, "seebeck_mass_in_electron_masses": {"300 K": [1.3, 1.3, 1.3, 1.6], "600 K": [1.4, 1.4, 1.4, 1.5], "900 K": [1.5, 1.5, 1.5, 1.5]}, "highest_power_factor_over_relaxation_time_1e10_W_per_m_K2_s": {"300 K": 20, "600 K": 60, "900 K": 100}, "doping_at_that_power_factor_per_cm3": {"300 K": 4e+20, "600 K": 5e+20, "900 K": 7e+20}, "seebeck_coefficient_at_that_power_factor_microvolt_per_K": {"300 K": -82, "600 K": -129, "900 K": -148}, "with_a_coefficient_of_at_least_100_microvolt_per_K": {"highest_power_factor_over_relaxation_time_1e10_W_per_m_K2_s": {"300 K": 20}, "doping_at_that_power_factor_per_cm3": {"300 K": 2e+20}, "seebeck_coefficient_at_that_power_factor_microvolt_per_K": {"300 K": -102}}, "gap_of_these_bands_eV": 1.08}, "structure": {"cell": {"a": 4.08, "c": 7.103}, "sites": [["Sr", "1a", 0, 0, 0], ["Zn", "2d", "1/3", "2/3", 0.3708], ["P", "2d", "1/3", "2/3", 0.7243]], "relaxed_in": "r²SCAN", "starting_structure": "a calculated one from the Materials Project"}, "ground_state": {"method": "r²SCAN", "program": "dft", "energy_above_hull_meV_per_atom": 0, "magnetic_order": "none"}, "notes_on_the_results": {"notes": ["The undoped crystal's own electrons and holes change the coefficient by 10 μV/K or more up to 10¹⁸ per cm³ at 900 K, and the second set's often at heavier doping and lower temperature too. Those values hang on the gap, and on giving electrons and holes the same relaxation time. r²SCAN usually makes a gap too narrow. HSE06 gives these bands a gap of 1.45 eV.", "The bands have a gap of 1.08 eV, against a gap of 1.09 eV without spin–orbit coupling.", "Within 0.3 eV of their bottom, the conduction bands have minima at M (3 valleys) and at A (one valley, 0.12 eV higher). Valleys with a barrier of under 15 meV between them count as one.", "The undoped values hang on the gap, and the coefficient above all on the assumption that electrons and holes have the same relaxation time. At 600 and 900 K the two sets disagree even in its sign, so the bands alone don't settle it. At 600 K they hold only for a perfect crystal, since a real one's defects can outnumber so few carriers. At 600 K the coefficient can be tens of μV/K off, since the sums count no state over 18 kT from the Fermi level. At 300 K the gap is too wide for the sums to give them.", "The highest power factor is sought among the dopings of 10¹⁷ to 10²¹ per cm³ that give the coefficient the carriers' own sign, and leave the Fermi level within 0.5 eV of the gap. At 300 K its coefficient is under 100 μV/K in size, so the carriers' own conduction of heat would leave a poor thermoelectric.", "The remaining notes are on the crystal's structure and ground state.", "At its size, the gap in r²SCAN is typically 20 to 40% too narrow, by our tests, and can be under half the real one."], "on_the_method": {"known_error": "In our only tests with gaps over 1 eV in r²SCAN, on three oxides and TiCoSb, whose gaps reach 2.2 eV, it fell short of all 14 measured coefficients, typically by a third."}}, "run_times": {"this_property": ["r²SCAN+SOC single point with band energies, 4 runs (5 atoms, 144 k-points): from 9 s (bands at 54 k-points) to 16 s (bands at 253 k-points) on 16 vCPUs (AMD EPYC), summing to 49 s.", "BoltzTraP2, band interpolation and Boltzmann transport (5 atoms, 7 bands, 615 irreducible k-points): 30 s on 4 vCPUs (AMD EPYC).", "BoltzTraP2, band interpolation and search for valleys (5 atoms, 7 bands, 615 irreducible k-points): 27 s on 4 vCPUs (AMD EPYC).", "Together these used 17 vCPU-minutes."]}}